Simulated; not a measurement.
{"formula": "La2PdSn4", "space_group": "Amm2", "property": "Bader charges", "method": {"name": "r²SCAN, with Bader's analysis of the density", "program": "our DFT code", "known_error": "In our tests on over 100 crystals, our DFT code's and VASP's mean charges of an element differed by 0.01 e in the median, and by about 0.3 e at most, in perchlorates, where our DFT code's match a calculation with all the electrons."}, "notes": ["Sites are numbered by element in the order of the structure's list, and are given only where an element's atoms differ by 0.05 e or more.", "A Bader charge is not an oxidation state: in a salt it's usually smaller, and in an alloy it also counts how the atoms share the space.", "Our own script averages the atoms' charges, and gives any maximum of the density on a bond between two like atoms of a non-metal or metalloid to those atoms.", "Electrons between the atoms, as in an electride, count as an atom's unless the density has a maximum there.", "The values leave out spin–orbit coupling."], "values": {"mean_charges_e": {"La": 1.47, "Pd": -1.0, "Sn": -0.49}, "charges_of_unlike_sites_e": {"La1": 1.41, "La2": 1.53, "Sn1": -0.23, "Sn2": -0.72, "Sn3": -0.75, "Sn4": -0.23}, "mean_basin_volumes_Å3": {"La": 24.4, "Pd": 22.7, "Sn": 30.1}}, "structure": {"cell": {"a": 4.543, "b": 4.562, "c": 18.534}, "sites": [["La", "2a", 0, 0, 0], ["La", "2b", 0.5, 0, 0.2133], ["Pd", "2a", 0, 0, 0.7908], ["Sn", "2a", 0, 0, 0.3678], ["Sn", "2a", 0, 0, 0.6498], ["Sn", "2b", 0.5, 0, 0.5529], ["Sn", "2b", 0.5, 0, 0.8668]], "relaxed_in": "r²SCAN", "starting_structure": "a calculated one, made by putting other elements into a structure from the Materials Project or the Crystallography Open Database and relaxing it with the learned potential PET-OMat"}, "ground_state": {"method": "r²SCAN", "program": "our DFT code", "energy_above_hull_meV_per_atom": 7, "magnetic_order": "none"}, "notes_on_the_results": {"notes": ["The remaining notes are on the crystal's structure and ground state.", "The crystal lies 7 meV per atom above another structure of this formula, one built by analogy in space group Pnma."]}, "run_times": {"this_property": ["Our DFT code, r²SCAN single point with Bader charges (7 atoms, 448 k-points): 49 s on 4 vCPUs (AMD EPYC)."]}}